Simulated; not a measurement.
{"formula": "C14H11GdN2O11", "space_group": "P-1", "property": "band gap", "method": {"name": "HSE06, without phonons or spin–orbit coupling", "program": "dft", "known_error": "In our tests on 150 semiconductors to which it gave 1 to 4 eV, HSE06 missed the measured gap by 0.3 eV on average, and was up to about 1 eV too narrow in ionic ones."}, "notes": ["HSE06's band edges were sought on its k-mesh, at points where the ground state's bands lie at or near their edges, and where its own levels pointed to a narrower gap. So a place that symmetry doesn't fix is usually taken from those bands, and is only rough.", "HSE06 with spin–orbit coupling isn't set up here for magnets.", "Coordinates of k are in the reciprocal axes of the conventional cell.", "The remaining notes are on the crystal's structure and ground state.", "r²SCAN+rVV10 can choose the wrong magnetic order, or give one to a crystal that really has none."], "caution": "The crystal's structure or ground state is in some doubt; see the notes after the results.", "structure": {"cell": {"a": 8.966, "b": 9.215, "c": 9.16, "alpha": 85.79, "beta": 90.29, "gamma": 85.33}, "sites": [["N", "2i", 0.123, 0.1668, 0.1643], ["N", "2i", 0.1362, 0.8778, 0.7256], ["H", "2i", 0.0175, 0.6623, 0.5309], ["H", "2i", 0.1318, 0.4013, 0.4108], ["H", "2i", 0.3063, 0.2451, 0.6777], ["H", "2i", 0.312, 0.5049, 0.5393], ["H", "2i", 0.3227, 0.6727, 0.0634], ["H", "2i", 0.3216, 0.585, 0.3331], ["H", "2i", 0.4016, 0.386, 0.4454], ["H", "2i", 0.4173, 0.6467, 0.9272], ["H", "2i", 0.438, 0.0229, 0.5818], ["H", "2i", 0.4598, 0.883, 0.183], ["H", "2i", 0.4918, 0.1443, 0.1], ["Gd", "2i", 0.0911, 0.6294, 0.8528], ["C", "2i", 0.0577, 0.2676, 0.8263], ["C", "2i", 0.0551, 0.999, 0.7598], ["C", "2i", 0.1027, 0.0278, 0.206], ["C", "2i", 0.1198, 0.1336, 0.755], ["C", "2i", 0.221, 0.7782, 0.3031], ["C", "2i", 0.2265, 0.9235, 0.2222], ["C", "2i", 0.259, 0.2076, 0.1325], ["C", "2i", 0.2581, 0.1408, 0.6878], ["C", "2i", 0.2714, 0.3687, 0.0988], ["C", "2i", 0.2709, 0.8854, 0.6662], ["C", "2i", 0.3323, 0.0175, 0.6367], ["C", "2i", 0.3516, 0.7425, 0.6306], ["C", "2i", 0.3656, 0.9644, 0.1764], ["C", "2i", 0.3838, 0.1083, 0.131], ["O", "2i", 0.0345, 0.3708, 0.3817], ["O", "2i", 0.0406, 0.7478, 0.0776], ["O", "2i", 0.1153, 0.3841, 0.7881], ["O", "2i", 0.1347, 0.7587, 0.404], ["O", "2i", 0.1472, 0.4477, 0.0758], ["O", "2i", 0.2928, 0.6269, 0.6768], ["O", "2i", 0.3129, 0.459, 0.4451], ["O", "2i", 0.3229, 0.6788, 0.2632], ["O", "2i", 0.3225, 0.696, 0.9579], ["O", "2i", 0.3965, 0.4152, 0.0968], ["O", "2i", 0.4678, 0.7486, 0.5574]], "relaxed_in": "r²SCAN+rVV10", "starting_structure": "a measured one from the Crystallography Open Database"}, "values": {"band_gap_eV": 3.78, "gap_type": "indirect, but nearly direct", "valence_top_at": "zone-boundary point k = (0.5, 0, −0.5)", "conduction_bottom_at": "near k = (−0.3, 0.03, 0.33)", "least_direct_gap_eV": 3.8, "least_direct_gap_at": "zone-boundary point k = (0.5, 0, −0.5)", "band_gap_with_spin_orbit_eV": null}, "ground_state": {"method": "r²SCAN+rVV10", "program": "dft", "energy_above_hull_meV_per_atom": 159, "band_gap_eV": 2.93, "magnetic_order": "antiferromagnetic", "kind_of_order_is_decided_in_this_method": false}, "notes_on_the_results": {"notes": ["At their nearest, the two edges' k-points lie 0.18 Å⁻¹ apart.", "The remaining notes are on the crystal's structure and ground state.", "The crystal's relaxation moved far from the starting structure.", "Its volume ends 6% smaller than in the measured structure from which it began. The calculation leaves out thermal and zero-point expansion.", "The magnetic order is undecided, since the lowest states are too close to rank with confidence."]}, "run_times": {"this_property": ["HSE06 single point with band energies (78 atoms, 12 k-points, bands at 7 k-points, spin-polarised): 2.5 min on 32 vCPUs (AMD EPYC)."]}}